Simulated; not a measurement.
{"series": "CH2C(CH2)CH2O* → tmm* + O* (tmm is trimethylenemethane, C4H6), on the clean faces of conductors", "what_changes": "the face", "about": "These values are gathered from the members' own records, and the series may have further members that aren't given here. A pair of members is compared in the methods that have both. The methods disagree on it if two put it in opposite orders, each by more than any stated margin, and it's otherwise too close to tell if one is within that margin. Signs are counted likewise. A percentage is null where the mean size is within the margin. Agreement between methods doesn't show that they're right.", "quantities": [{"quantity": "the reaction's energy, in eV", "methods_and_checks": ["Plane-wave PAW DFT. rev-vdW-DF2 made the structures and vibrations, from starts that learned potentials proposed, and r²SCAN+rVV10, optB88-vdW and RPBE are single points on those structures. optB88-vdW is close kin to rev-vdW-DF2, so their agreement shows little, and RPBE has no dispersion, so it binds large fragments too weakly. A star marks what is adsorbed. Each fragment is alone in its cell on a clean face, where a film that grows is crowded and rough. Energies are electronic, with no zero-point energy unless they say so. Against 9 binding energies of H, O and small molecules on Ru, Rh and Ir, derived from measurements, the mean absolute error was 0.33 eV (29% of the mean size) in rev-vdW-DF2, 0.49 (43%) in r²SCAN+rVV10, 0.33 (29%) in optB88-vdW and 0.29 (25%) in RPBE. In rev-vdW-DF2, all of them were too strong. RPBE's error is mostly that of NH₃ and two alkanes, which it binds too weakly or not at all. In rev-vdW-DF2, 7 differences between them of over 0.2 eV (0.61 on average) were 25% off, and 100% had the right sign. So rev-vdW-DF2 missed our pass mark (0.2 eV and 25%, with differences under 50% off and 85% right in sign). Trends between faces are barely tested. No measured case had a halogen, a precursor or a large ligand, or was on Mo or a compound."], "members": [{"member": "Ru(0001)", "rev-vdW-DF2": -1.19, "r²SCAN+rVV10": -1.27, "optB88-vdW": -1.32, "RPBE": -1.31}, {"member": "Ru(10-11)", "rev-vdW-DF2": -1.08, "r²SCAN+rVV10": -1.1, "optB88-vdW": -1.1, "RPBE": -1.11}, {"member": "Ru(10-15)", "rev-vdW-DF2": -1.19, "r²SCAN+rVV10": -1.25, "optB88-vdW": -1.2, "RPBE": -1.12}], "agreement": {"margin": 0.05, "all methods but RPBE": {"on_each_member's_sign": {"agree": 3, "disagree": 0}, "on_each_pair's_order": {"agree": 2, "disagree": 0, "too_close_to_tell": 1}}, "all methods": {"on_each_member's_sign": {"agree": 3, "disagree": 0}, "on_each_pair's_order": {"agree": 1, "disagree": 0, "too_close_to_tell": 2}}, "r²SCAN+rVV10 against rev-vdW-DF2": {"on_each_member's_sign": {"agree": 3, "disagree": 0}, "on_each_pair's_order": {"agree": 2, "disagree": 0, "too_close_to_tell": 1}, "mean_difference": -0.0533, "mean_absolute_difference_as_percent_of_the_mean_size": 4.6, "mean_absolute_difference_in_changes_between_members_as_percent_of_their_mean_size": 54.5}, "optB88-vdW against rev-vdW-DF2": {"on_each_member's_sign": {"agree": 3, "disagree": 0}, "on_each_pair's_order": {"agree": 2, "disagree": 0, "too_close_to_tell": 1}, "mean_difference": -0.0533, "mean_absolute_difference_as_percent_of_the_mean_size": 4.6, "mean_absolute_difference_in_changes_between_members_as_percent_of_their_mean_size": 109.1}, "RPBE against rev-vdW-DF2": {"on_each_member's_sign": {"agree": 3, "disagree": 0}, "on_each_pair's_order": {"agree": 1, "disagree": 0, "too_close_to_tell": 2}, "mean_difference": -0.0267, "mean_absolute_difference_as_percent_of_the_mean_size": 6.4, "mean_absolute_difference_in_changes_between_members_as_percent_of_their_mean_size": 172.7}}}, {"quantity": "the barrier, as the rise from the reactants to the highest of them, the top and the products, in eV", "methods_and_checks": ["Plane-wave PAW DFT. rev-vdW-DF2 made the structures and vibrations, from starts that learned potentials proposed, and r²SCAN+rVV10, optB88-vdW and RPBE are single points on those structures. optB88-vdW is close kin to rev-vdW-DF2, so their agreement shows little, and RPBE has no dispersion, so it binds large fragments too weakly. A star marks what is adsorbed. Each fragment is alone in its cell on a clean face, where a film that grows is crowded and rough. Energies are electronic, with no zero-point energy unless they say so. Against 15 barriers of small molecules on Ru, Rh, Ir and NiAl, derived from measurements (three are those of functionals that match molecular beams, one of them RPBE), the mean absolute error was 0.41 eV (46% of the mean size) in rev-vdW-DF2, 0.50 (55%) in r²SCAN+rVV10, 0.35 (39%) in optB88-vdW and 0.16 (18%) in RPBE. On average rev-vdW-DF2 put the 7 from the gas 0.56 eV (77%) too low, the 5 splittings on the surface 0.29 eV (31%) too low and the 3 recombinations 0.28 eV (22%) too high. In rev-vdW-DF2, 29 differences between them of over 0.2 eV (0.87 on average) were 58% off, and 86% had the right sign. So rev-vdW-DF2 missed our pass mark (0.2 eV and 25%, with differences under 50% off and 85% right in sign). RPBE met it. Trends between faces are barely tested. No measured case had a halogen, a precursor or a large ligand, or was on Mo or a silicide."], "members": [{"member": "Ru(0001)", "rev-vdW-DF2": 0.69, "r²SCAN+rVV10": 0.79, "optB88-vdW": 0.65, "RPBE": 0.68}, {"member": "Ru(10-11)", "rev-vdW-DF2": 0.62, "r²SCAN+rVV10": 0.73, "optB88-vdW": 0.58, "RPBE": 0.57}, {"member": "Ru(10-15)", "rev-vdW-DF2": 0.76, "r²SCAN+rVV10": 0.89, "optB88-vdW": 0.75, "RPBE": 0.94}], "agreement": {"margin": 0.05, "all methods but RPBE": {"on_each_member's_sign": {"agree": 3, "disagree": 0}, "on_each_pair's_order": {"agree": 3, "disagree": 0}}, "all methods": {"on_each_member's_sign": {"agree": 3, "disagree": 0}, "on_each_pair's_order": {"agree": 3, "disagree": 0}}, "r²SCAN+rVV10 against rev-vdW-DF2": {"on_each_member's_sign": {"agree": 3, "disagree": 0}, "on_each_pair's_order": {"agree": 3, "disagree": 0}, "mean_difference": 0.113, "mean_absolute_difference_as_percent_of_the_mean_size": 16.4, "mean_absolute_difference_in_changes_between_members_as_percent_of_their_mean_size": 21.4}, "optB88-vdW against rev-vdW-DF2": {"on_each_member's_sign": {"agree": 3, "disagree": 0}, "on_each_pair's_order": {"agree": 3, "disagree": 0}, "mean_difference": -0.03, "mean_absolute_difference_as_percent_of_the_mean_size": 4.3, "mean_absolute_difference_in_changes_between_members_as_percent_of_their_mean_size": 21.4}, "RPBE against rev-vdW-DF2": {"on_each_member's_sign": {"agree": 3, "disagree": 0}, "on_each_pair's_order": {"agree": 3, "disagree": 0}, "mean_difference": 0.04, "mean_absolute_difference_as_percent_of_the_mean_size": 11.6, "mean_absolute_difference_in_changes_between_members_as_percent_of_their_mean_size": 164.3}}}]}